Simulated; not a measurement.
{"compound": "C12H26Br2N2Si", "formula": "C12H26Br2N2Si", "g_per_mol": 386.2, "smiles": "CC1C(C)N(C(C)(C)C)[Si](Br)(Br)N1C(C)(C)C", "crystal": "The start is a measured structure (at 100 K, Li et al., 2006, doi:10.1021/om060544v; COD 4074309). Some of its sites were disordered, and only one of each was kept. As it's used here, it's in P2_1/c and is made of molecules, with 4 C12H26Br2N2Si in a primitive cell.", "method": "Plane-wave PAW DFT in VASP 6.6.1, at 520 eV, without spin–orbit coupling. rev-vdW-DF2 relaxed the crystal, with its cell and in its starting symmetry unless a mode at Γ proved clearly unstable, and the free molecule. r²SCAN-D4, r²SCAN+rVV10 and, in all but the dearest crystals, PBE0-D4 are single points on those structures. The compound is taken to stay this crystal and to evaporate whole: melting, other crystal forms, the loss of a ligand and decomposition weren't calculated, so a value doesn't show that it can be sublimed. Each molecule is in a cube that keeps it over 9 Å from its images, with a dipole correction. The crystal's k-mesh is 3×1×1 for its energies, in a primitive cell of 7.1×15.4×15.6 Å, and repeats over at least 10.5 Å for its relaxation. PBE0's exact exchange is cut off at 7 Å in both phases. No larger or smaller molecule was tried in the vapour. Its vibrations weren't calculated, so it has no vapour pressure, and the crystal's stability is untested.", "known_errors": ["In a check against measurements, rev-vdW-DF2 met our marks for enthalpies and temperatures, but missed our mark for changes between like compounds. They're mostly halides, carbonyls, cyclopentadienyls and β-diketonates, with no amide or alkoxide. Some vibrations, single points and gases' shapes were redone after its first scores.", "On 69 measured crystals the enthalpy's mean error was 13% in rev-vdW-DF2, 13% in r²SCAN-D4, 19% in r²SCAN+rVV10 and 11% in PBE0-D4, with biases of +8%, +3%, +17% and +3%. Part of that is the measurements', as two of one compound differ by 13% on average, in the 39 that have several. In rev-vdW-DF2 the change between 92 like pairs was off by 14 kJ/mol (81% of its mean size), with the right sign in 40 of the 53 changes of 10 kJ/mol or more.", "On 29, the kelvins at which a measured pressure is reached were off by 8%, 12%, 8% and 12%, in that order of methods, and the pressures by a mean 1.0, 1.6, 1.0 and 1.7 powers of ten. For the 16 metal-organics, hypothetical packings included, log10 of the calculated pressure over the measured one averaged +1.2, +1.9, +0.1 and +2.4, and 9 M(acac)3's entropies of sublimation were 12 to 20% too high, which r²SCAN+rVV10's high enthalpies offset.", "Hypothetical packings were off by 24% in 25 enthalpies and 15% in 6 temperatures, in rev-vdW-DF2. The worst temperature, ZrBr4's, was off by -44%.", "A second DFT program, our DFT code, repeated 44 early crystals' static energies on the same structures. It differed by a mean 1.5% in r²SCAN+rVV10, but was always lower in rev-vdW-DF2: by 4 to 7% for compounds with carbon, and by up to 18% for halides.", "In small crystals, 680 eV (six tested) or finer grids (five) moved the static energies by 0.6% at most. Another 3 Å on the least vacuum and the mesh's least repeat (eleven) moved them by up to 0.3%, or 2% in SbI3. A larger cell for the vibrations moved six crystals' entropies by up to 1.6%, and their lowest optical modes by up to 7%, but in 39 whose first cell had forces of over 0.04 eV/Å it moved the entropy by up to 6%, and in 17 of those a low mode by 10 to 58%. ", "For a random 30 early molecules of over 35 atoms, a longer search of the gas's shapes, from another seed, gained at most 0.6 kJ/mol (0.3% of the static energy). "], "spin": {"net_unpaired_electrons": "0", "about": "No other spin of the crystal's own molecule was calculated."}, "sublimation": [{"change": "C12H26Br2N2Si, crystal → C12H26Br2N2Si, gas", "static_energy_kJ_per_mol": {"rev-vdW-DF2": 102.7, "r²SCAN-D4": 86.1, "r²SCAN+rVV10": 101.5, "PBE0-D4": 85.1, "range": "17.6 kJ/mol, 19% of their mean size"}, "enthalpy_at_298_K_kJ_per_mol_guessed_as_2RT_less": {"rev-vdW-DF2": 97.8, "r²SCAN-D4": 81.1, "r²SCAN+rVV10": 96.5, "PBE0-D4": 80.2, "range": "17.6 kJ/mol, 20% of their mean size"}}], "parts_of_the_first_static_energy_kJ_per_mol": {"parting_the_rigid_molecules_in_rev-vdW-DF2": 105.2, "their_relaxing_in_the_gas_in_rev-vdW-DF2": -2.5, "the_D4_term_of_r²SCAN-D4": 61.2, "the_D4_term_of_PBE0-D4": 97.1}, "in_rev-vdW-DF2": {"mean_bonds_Å": {"measured": {"Si–Br": 2.231, "Si–N": 1.674}, "relaxed_crystal": {"Si–Br": 2.267, "Si–N": 1.705}, "gas": {"Si–Br": 2.259, "Si–N": 1.709}}, "crystal": {"density_g_per_cm3": 1.533, "short_contacts_between_molecules_Å": {"H···H": 2.11, "Br···H": 2.95, "Br···Br": 3.64}, "space_group": "P2_1/c", "hall_symbol": "-P 2ybc", "cell_Å_and_degrees": [7.068, 15.551, 15.391, 90.0, 98.532, 90.0], "fractional_sites": "Br 0.4853 0.2773 0.7009; Br 0.9831 0.2423 0.7179; Si 0.7557 0.2797 0.8004; N 0.7945 0.3756 0.8539; N 0.7586 0.2158 0.8907; C 0.5747 0.3767 0.9686; C 0.0589 0.2597 0.9879; C 0.8267 0.4662 0.7252; C 0.0794 0.4688 0.8579; C 0.7542 0.5334 0.8629; C 0.8144 0.0780 0.9724; C 0.4811 0.1345 0.9278; C 0.6758 0.0789 0.8153; C 0.7776 0.3612 0.9481; C 0.8405 0.2673 0.9688; C 0.8632 0.4597 0.8258; C 0.6827 0.1283 0.9018; H 0.5231 0.4416 0.9497; H 0.5709 0.3681 0.0396; H 0.4748 0.3301 0.9325; H 0.1047 0.1929 0.0013; H 0.1167 0.2991 0.0453; H 0.1229 0.2824 0.9310; H 0.9134 0.4196 0.6945; H 0.6747 0.4554 0.6998; H 0.8652 0.5312 0.7051; H 0.1122 0.4586 0.9294; H 0.1607 0.4211 0.8255; H 0.1300 0.5337 0.8436; H 0.5992 0.5268 0.8416; H 0.8006 0.5953 0.8384; H 0.7803 0.5355 0.9351; H 0.9581 0.0709 0.9538; H 0.7547 0.0132 0.9782; H 0.8277 0.1086 0.0376; H 0.4842 0.1699 0.9902; H 0.4229 0.0698 0.9367; H 0.3829 0.1681 0.8765; H 0.5781 0.1093 0.7617; H 0.6256 0.0127 0.8232; H 0.8195 0.0755 0.7962; H 0.8791 0.4042 0.9887; H 0.7765 0.2458 0.0263"}, "gas": {"C12H26Br2N2Si": {"search": "The learned potential OrbMol-v2 relaxed 24 shaken starts, with any groups turned, and no other isomer tried. DFT relaxed the shape that it has in the crystal's start, and the potential's lowest. They ended within 0.3 kJ/mol.", "dipole_D": 3.06, "structure_Å": "Br -0.027 1.419 -1.897; Br 1.964 -1.199 -0.563; Si 0.105 0.012 -0.134; N 0.093 0.829 1.368; N -1.273 -0.963 0.131; C -2.269 1.591 1.733; C -0.999 -1.963 2.415; C 2.192 2.090 1.092; C 1.865 0.579 3.074; C 0.604 2.743 2.879; C -3.368 -0.750 -1.167; C -1.397 -1.999 -2.102; C -2.691 -2.981 -0.230; C -1.197 0.541 2.042; C -1.644 -0.864 1.564; C 1.169 1.545 2.097; C -2.173 -1.659 -0.823; H -1.936 2.602 2.001; H -3.195 1.373 2.292; H -2.503 1.586 0.657; H -1.250 -2.964 2.043; H -1.338 -1.889 3.462; H 0.097 -1.860 2.396; H 2.985 2.629 1.632; H 2.671 1.285 0.516; H 1.714 2.788 0.389; H 1.148 0.169 3.804; H 2.317 -0.260 2.525; H 2.657 1.096 3.638; H 1.427 3.249 3.406; H -0.135 2.441 3.635; H 0.136 3.470 2.198; H -3.938 -0.487 -0.262; H -4.057 -1.255 -1.862; H -3.017 0.181 -1.637; H -1.023 -1.098 -2.608; H -2.061 -2.524 -2.805; H -0.542 -2.655 -1.876; H -1.857 -3.666 -0.013; H -3.353 -3.468 -0.962; H -3.273 -2.829 0.691; H -1.026 0.492 3.132; H -2.743 -0.921 1.652"}}}, "run_times": ["r²SCAN single point on a molecule, to choose its spin, in VASP (43 atoms): 61 s on 16 vCPUs (AMD EPYC).", "rev-vdW-DF2 relaxation of a crystal and its cell in VASP (172 atoms): 869 s on 16 vCPUs (AMD EPYC).", "single points on a crystal, up to r²SCAN+rVV10, in VASP (172 atoms): 967 s on 16 vCPUs (AMD EPYC).", "single points on a crystal, up to PBE0, in VASP (172 atoms): 3,265 s on 16 vCPUs (AMD EPYC).", "rev-vdW-DF2 single point on a molecule in its crystal's shape, in VASP (43 atoms): 86 s on 16 vCPUs (AMD EPYC).", "a search of a molecule's shapes, with the learned potential OrbMol-v2 (43 atoms): 90 s on 8 vCPUs (AMD EPYC).", "rev-vdW-DF2 relaxation of a molecule in VASP, 2 runs (43 atoms): 266 to 369 s each on 16 vCPUs (AMD EPYC).", "single points on a molecule, up to r²SCAN+rVV10, in VASP (43 atoms): 213 s on 16 vCPUs (AMD EPYC).", "single points on a molecule, up to PBE0, in VASP (43 atoms): 208 s on 16 vCPUs (AMD EPYC)."]}